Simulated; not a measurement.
{"material": "amorphous SiO₂/largely crystalline HfO₂ with an oxide layer of 75% Ga and 25% Sc", "family": "dipole layers between amorphous silica and largely crystalline hafnia", "design": {"dopant": "Sc", "codopant": "Ga", "share": 75}, "added_cations_1e14_per_cm2": {"Ga": 5.44, "Sc": 1.81}, "method": "Learned potentials made this structure. NEP89 quenched the two films, and PET-MAD relaxed them, and then, with every mass set to 25 u, melted the middle of the stack at 5000 K, held it at 3200 K for 4.5 ps, cooled it to 1400 K in 9 ps and then to 100 K, and relaxed it. r²SCAN at 500 eV (PAW, Γ point, dipole correction) then relaxed it for up to 12 steps, towards 0.12 eV/Å. Atoms tagged 0 stayed where the potentials put them, and those tagged 2 moved as one body. The undoped stacks' and crystalline oxides' values were calculated beforehand in the DFT code, with the same PAW files. A threshold shift is the vacuum step of a blank, which is the same stack with a layer of HfO₂, less this stack's.", "check_against_measurements": "This method missed its check: for six elements, differences between mean shifts were 0.32 V off, where 0.25 was allowed and predicting no change gives 0.44. That supports a large change's direction, and not its size. The other quantities are unchecked. No measured shift was compared for Ga. Measured with Sc alone, in other stacks: −0.05 V for a whole film of its oxide, with fixed charge taken out (Adachi et al., ECS Transactions 11(4), 157, 2007).", "limits": "There is no silicon channel, gate metal or fixed charge, and the layer was put at the interface by hand. The potentials have no explicit long-range electrostatics. PET-MAD's energies favour large dipoles more than r²SCAN's do, so it probably exaggerates differences between layers. The slab's free faces can set its gap. The melt's height is fixed by an assumed volume for each oxide, which the added thickness mostly repeats.", "note": "This is one small glass. Its step scatters from glass to glass by 0.6 to 1.2 V, depending on the layer, so only the mean of many is a prediction. A state's shares are as the DFT code divides it among the atoms, and another division would give other shares.", "zero_of_the_shifts": "The blank only adds HfO₂ to HfO₂, which should shift nothing, yet its vacuum step lies 0.26 ± 0.05 V from that of the stack with no layer, for an unknown cause. So the zero of these shifts is unsure by about that much, and those from the blank were mostly more negative than the measured ones.", "threshold_shift_of_all_cells_V": {"mean": 0.043, "standard_error": 0.068, "cells": 127, "mean_from_the_stack_with_no_layer": 0.308}, "r2SCAN": {"vacuum_step_hafnia_less_silica_eV": -2.189, "slab_gap_eV": 1.371, "highest_filled_state_shares": {"O": 0.43, "Si": 0.02, "Hf": 0.03, "Ga": 0.49, "Sc": 0.03}, "lowest_empty_state_shares": {"O": 0.39, "Si": 0.0, "Hf": 0.61, "Ga": 0.0, "Sc": 0.0}, "threshold_shift_V": 1.422, "largest_force_left_eV_per_angstrom": 0.567, "dopants": {"Ga": {"effective_coordination_number": 3.84, "oxygen_bond_angstrom": 1.901, "share_of_its_oxygens_on_Si": 0.37, "share_of_its_oxygens_on_Hf": 0.58}, "Sc": {"effective_coordination_number": 4.27, "oxygen_bond_angstrom": 2.024, "share_of_its_oxygens_on_Si": 0.44, "share_of_its_oxygens_on_Hf": 0.56}}, "Si_O_Si_bridges": 42, "oxygens_on_one_Si": 12, "O_O_bonds": 1}, "structure_from_the_learned_potentials": {"cell_angstrom": [10.5, 10.5, 29.0], "elements": "O Si Si O O Si Si O O Si O O O O O O Si Si O O O O O Si O O O O O Si O O Si Si Si O O O O O Si O Si O O Si O Si O O O O O O Si Si Si O Si O Si O O O O O Si Si Si O O O O O Hf O O O O O Hf O Hf O Hf O O O O Hf O O O O O Hf O Hf Hf O Hf O O Hf Hf O O O O Hf O O Hf O O Hf Hf O Hf Hf O Hf Hf O O O Hf O O O O Hf O Hf O O Hf Hf O O O O O O O Ga O Ga Ga Sc O Sc Ga O O O O O O Ga Ga O O O", "tags": "10001001011011011111001100001111101001110010110010011001110010110010011122221221212122121122222112222121121211221221121211111121211221122211111111111111111111111111", "positions_angstrom": [[2.831, 3.379, 9.062], [0.858, 0.258, 6.738], [0.683, 7.931, 6.39], [0.767, 7.976, 8.02], [8.905, 3.03, 10.864], [5.648, 7.048, 6.644], [1.409, 3.101, 6.803], [6.944, 8.989, 13.981], [6.904, 7.275, 5.592], [3.816, 2.955, 12.68], [6.029, 0.322, 12.37], [8.52, 2.298, 8.265], [8.736, 0.585, 14.499], [8.244, 10.192, 11.499], [2.857, 6.079, 8.109], [3.669, 1.36, 12.202], [6.722, 7.868, 15.049], [10.121, 0.41, 13.679], [8.934, 7.591, 11.49], [2.077, 8.301, 9.9], [10.346, 3.455, 6.544], [1.143, 9.414, 5.856], [2.63, 3.168, 13.73], [9.444, 9.109, 11.495], [4.306, 6.373, 5.988], [8.108, 4.556, 7.044], [7.948, 8.412, 7.676], [8.141, 2.042, 5.792], [10.264, 9.501, 12.837], [7.833, 2.734, 9.685], [10.069, 4.271, 13.016], [4.381, 7.349, 13.111], [4.773, 7.706, 11.512], [8.178, 8.204, 6.056], [6.858, 0.136, 10.873], [1.36, 10.481, 8.26], [1.685, 6.778, 5.862], [3.525, 3.918, 11.413], [6.394, 9.608, 9.693], [7.53, 5.31, 11.919], [8.206, 0.493, 6.346], [6.148, 6.028, 7.792], [10.164, 3.082, 11.914], [6.993, 0.261, 7.44], [2.621, 7.939, 15.17], [4.391, 10.479, 12.479], [1.627, 2.932, 8.39], [8.802, 3.104, 6.869], [10.223, 9.481, 10.13], [5.395, 8.51, 7.374], [6.852, 3.969, 9.295], [0.987, 3.219, 11.021], [4.046, 6.818, 10.404], [9.749, 0.4, 6.86], [2.838, 5.842, 6.515], [2.227, 4.053, 10.46], [7.719, 6.604, 11.006], [6.351, 7.496, 11.285], [6.639, 9.308, 8.109], [1.596, 1.596, 6.17], [4.019, 8.264, 14.404], [2.412, 4.269, 6.23], [4.266, 9.273, 11.419], [6.833, 1.593, 10.24], [9.667, 7.594, 5.866], [8.064, 9.692, 5.351], [2.626, 6.773, 9.59], [0.899, 9.18, 9.111], [7.376, 5.182, 8.361], [8.084, 6.184, 9.462], [10.285, 1.653, 12.677], [1.759, 5.607, 10.329], [4.585, 6.467, 21.838], [4.255, 8.216, 23.649], [3.106, 9.967, 23.223], [7.064, 4.717, 23.602], [2.978, 1.637, 16.341], [9.508, 8.22, 23.646], [7.106, 9.97, 21.643], [3.444, 4.577, 16.289], [0.443, 1.217, 22.116], [0.992, 6.164, 17.879], [5.699, 4.716, 22.124], [6.121, 1.23, 15.604], [3.109, 2.967, 23.22], [1.812, 4.722, 23.599], [0.717, 4.805, 20.003], [7.112, 6.461, 21.641], [5.312, 2.767, 18.118], [7.122, 10.134, 19.56], [4.582, 2.967, 21.83], [4.581, 9.97, 21.838], [9.834, 6.471, 21.833], [1.81, 1.217, 23.589], [9.507, 4.722, 23.649], [2.01, 9.913, 19.475], [3.444, 8.295, 19.732], [8.362, 6.467, 23.226], [5.697, 1.219, 22.128], [9.505, 1.213, 23.644], [8.361, 2.968, 23.231], [5.757, 10.0, 18.002], [1.857, 2.971, 21.636], [1.907, 2.945, 19.578], [4.701, 4.764, 17.863], [7.113, 2.968, 21.645], [3.116, 1.285, 19.172], [9.833, 2.971, 21.841], [0.67, 1.141, 20.014], [9.754, 1.178, 18.438], [9.827, 9.967, 21.828], [7.066, 8.217, 23.595], [10.002, 4.859, 18.23], [1.857, 9.964, 21.636], [1.861, 6.467, 21.636], [7.02, 2.854, 19.464], [7.271, 6.272, 19.598], [4.252, 1.222, 23.649], [4.748, 8.219, 18.209], [3.109, 6.466, 23.224], [3.163, 4.475, 19.228], [4.388, 1.06, 17.577], [2.115, 6.545, 19.529], [8.416, 1.287, 19.905], [5.906, 4.7, 19.883], [0.366, 2.966, 18.174], [0.448, 4.721, 22.122], [4.03, 9.848, 13.962], [1.814, 8.219, 23.593], [8.71, 9.813, 18.27], [0.887, 8.208, 19.884], [8.36, 9.966, 23.225], [7.063, 1.221, 23.604], [1.578, 9.66, 16.12], [6.254, 8.188, 19.844], [4.254, 4.713, 23.644], [0.447, 8.221, 22.118], [5.695, 8.218, 22.124], [6.061, 6.451, 17.906], [5.904, 1.182, 20.019], [8.376, 4.495, 19.388], [8.13, 2.321, 17.643], [8.904, 6.842, 18.564], [0.23, 8.261, 16.354], [9.131, 5.193, 16.37], [2.457, 3.167, 15.482], [6.837, 6.293, 14.621], [6.978, 0.293, 14.255], [7.151, 2.685, 16.098], [2.072, 6.101, 16.228], [8.084, 3.413, 14.656], [6.784, 4.518, 13.458], [9.798, 4.207, 14.796], [0.803, 10.427, 17.833], [0.816, 0.357, 14.786], [0.944, 4.325, 15.672], [3.237, 9.608, 17.519], [6.338, 4.334, 16.542], [3.471, 6.634, 17.797], [7.401, 5.823, 16.404], [9.254, 8.263, 17.399], [5.152, 8.055, 15.624], [7.722, 7.82, 16.341], [5.283, 3.31, 13.25]]}, "structure_after_r2SCAN": {"cell_angstrom": [10.5, 10.5, 29.0], "elements": "O Si Si O O Si Si O O Si O O O O O O Si Si O O O O O Si O O O O O Si O O Si Si Si O O O O O Si O Si O O Si O Si O O O O O O Si Si Si O Si O Si O O O O O Si Si Si O O O O O Hf O O O O O Hf O Hf O Hf O O O O Hf O O O O O Hf O Hf Hf O Hf O O Hf Hf O O O O Hf O O Hf O O Hf Hf O Hf Hf O Hf Hf O O O Hf O O O O Hf O Hf O O Hf Hf O O O O O O O Ga O Ga Ga Sc O Sc Ga O O O O O O Ga Ga O O O", "tags": "10001001011011011111001100001111101001110010110010011001110010110010011122221221212122121122222112222121121211221221121211111121211221122211111111111111111111111111", "positions_angstrom": [[2.832, 3.344, 9.065], [0.858, 0.258, 6.738], [0.683, 7.931, 6.39], [0.767, 7.976, 8.02], [8.907, 2.885, 10.85], [5.648, 7.048, 6.644], [1.409, 3.101, 6.803], [7.112, 8.639, 13.802], [6.904, 7.275, 5.592], [3.926, 2.841, 12.708], [6.108, 0.175, 12.385], [8.52, 2.298, 8.265], [8.961, 0.129, 14.453], [8.273, 10.087, 11.496], [2.857, 6.079, 8.109], [3.734, 1.209, 12.321], [6.992, 7.486, 14.868], [10.33, 0.144, 13.574], [9.016, 7.493, 11.385], [2.039, 8.258, 9.925], [10.346, 3.455, 6.544], [1.143, 9.414, 5.856], [2.797, 3.135, 13.798], [9.483, 9.012, 11.408], [4.306, 6.373, 5.988], [8.108, 4.556, 7.044], [7.948, 8.412, 7.676], [8.141, 2.042, 5.792], [10.426, 9.279, 12.663], [7.813, 2.706, 9.683], [9.931, 3.903, 13.092], [4.602, 7.127, 12.996], [4.884, 7.6, 11.428], [8.178, 8.204, 6.056], [6.904, 0.085, 10.874], [1.36, 10.481, 8.26], [1.685, 6.778, 5.862], [3.55, 3.759, 11.419], [6.405, 9.596, 9.682], [7.618, 5.225, 11.777], [8.206, 0.493, 6.346], [6.148, 6.028, 7.792], [10.176, 2.869, 11.899], [6.993, 0.261, 7.44], [2.902, 7.59, 15.053], [4.472, 10.326, 12.532], [1.627, 2.932, 8.39], [8.802, 3.104, 6.869], [10.147, 9.482, 10.013], [5.395, 8.51, 7.374], [6.852, 3.969, 9.295], [0.99, 3.144, 11.012], [4.08, 6.78, 10.327], [9.749, 0.4, 6.86], [2.838, 5.842, 6.515], [2.247, 3.975, 10.505], [7.807, 6.525, 10.913], [6.44, 7.423, 11.085], [6.639, 9.308, 8.109], [1.596, 1.596, 6.17], [4.286, 7.975, 14.333], [2.412, 4.269, 6.23], [4.336, 9.158, 11.428], [6.831, 1.55, 10.254], [9.667, 7.594, 5.866], [8.064, 9.692, 5.351], [2.624, 6.736, 9.604], [0.899, 9.18, 9.111], [7.376, 5.182, 8.361], [8.195, 6.151, 9.363], [10.355, 1.366, 12.511], [1.813, 5.542, 10.362], [5.005, 6.048, 21.635], [4.674, 7.798, 23.446], [3.526, 9.548, 23.02], [7.483, 4.298, 23.4], [3.116, 1.156, 16.17], [9.928, 7.801, 23.444], [7.526, 9.552, 21.441], [3.792, 4.04, 16.219], [0.862, 0.798, 21.914], [1.379, 6.014, 17.716], [6.119, 4.297, 21.922], [6.226, 0.741, 15.51], [3.529, 2.548, 23.018], [2.231, 4.304, 23.396], [1.102, 4.437, 19.793], [7.532, 6.042, 21.439], [5.596, 2.287, 17.958], [7.501, 9.74, 19.341], [5.002, 2.548, 21.627], [5.0, 9.551, 21.636], [10.253, 6.052, 21.631], [2.23, 0.798, 23.386], [9.927, 4.304, 23.447], [2.385, 9.521, 19.247], [3.832, 7.9, 19.542], [8.782, 6.048, 23.024], [6.117, 0.8, 21.925], [9.925, 0.794, 23.442], [8.78, 2.549, 23.029], [6.093, 9.615, 17.842], [2.277, 2.552, 21.434], [2.274, 2.519, 19.369], [5.051, 4.318, 17.726], [7.532, 2.549, 21.442], [3.469, 0.874, 18.97], [10.253, 2.552, 21.638], [1.047, 0.714, 19.839], [10.104, 0.795, 18.207], [10.246, 9.548, 21.625], [7.486, 7.798, 23.392], [10.497, 4.532, 17.801], [2.277, 9.545, 21.433], [2.281, 6.048, 21.434], [7.405, 2.451, 19.226], [7.728, 5.822, 19.363], [4.671, 0.803, 23.446], [5.141, 7.817, 18.026], [3.529, 6.047, 23.022], [3.536, 4.066, 19.131], [4.701, 0.627, 17.264], [2.498, 6.134, 19.339], [8.826, 0.897, 19.719], [6.318, 4.274, 19.72], [0.715, 2.554, 18.047], [0.868, 4.302, 21.919], [4.215, 9.587, 13.986], [2.233, 7.8, 23.391], [9.056, 9.422, 18.061], [1.272, 7.826, 19.762], [8.78, 9.548, 23.022], [7.483, 0.802, 23.401], [1.911, 9.384, 15.887], [6.656, 7.782, 19.666], [4.673, 4.294, 23.441], [0.866, 7.802, 21.916], [6.115, 7.8, 21.922], [6.466, 6.045, 17.735], [6.317, 0.781, 19.866], [8.775, 4.068, 19.027], [8.322, 1.743, 17.459], [9.305, 6.493, 18.323], [0.485, 8.073, 16.06], [9.325, 4.685, 16.175], [2.445, 2.758, 15.506], [7.026, 5.895, 14.475], [7.205, -0.057, 14.125], [7.303, 2.22, 15.972], [2.538, 5.699, 16.098], [8.024, 2.751, 14.416], [7.142, 4.127, 13.259], [10.064, 3.046, 14.84], [1.156, 10.047, 17.658], [1.134, 0.028, 14.525], [1.259, 4.17, 16.018], [3.589, 9.198, 17.337], [6.659, 3.892, 16.489], [3.906, 6.184, 17.663], [7.682, 5.396, 16.201], [9.57, 7.902, 17.126], [5.437, 7.704, 15.513], [8.033, 7.439, 16.11], [5.442, 3.165, 13.102]]}, "run_times": ["melt and quench of 2 cells with the learned potential PET-MAD, 64 runs (164 atoms): 2,055 to 5,384 s each on 4 vCPUs (AMD EPYC, Intel Xeon).", "r²SCAN relaxation, 128 runs (164 atoms): 103 to 858 s each on 16 vCPUs (AMD EPYC, Intel Xeon).", "HSE06 single point, 4 runs (164 atoms): 388 to 704 s each on 16 vCPUs (AMD EPYC, Intel Xeon)."]}